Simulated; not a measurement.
{"material": "amorphous Al₀.₈Si₀.₂O₁.₆ on InGaAs₂", "family": "amorphous insulators on silicon, germanium and other cubic channels", "design": {"channel": "InGaAs2", "host": "Al", "guest": "Si", "share": 0.2, "nitrogen": 0}, "what": "one cell of amorphous Al₀.₈Si₀.₂O₁.₆", "formula": "Al36O72Si9", "method": "Quenched from the melt with the learned potential PET-MAD, which also gave the vibrations, and relaxed with its cell in r²SCAN (our DFT code). The gap with vibrations is from one snapshot, so its difference from the gap at rest is noisy. A gap is at Γ. It passes over one filled level for every 20 anions, and up to as many empty ones that are spread over fewer than ten atoms. Our DFT code is version 0.2.0, and VASP is version 6.6.1, in our patched build r10. PET-MAD gives forces in two ways, as the gradient of its energy and by a quicker direct prediction, which needn't agree with it. This cell was quenched with the gradient, and the glasses in the method's own check against measurements with the direct forces. The optical permittivity is from r²SCAN in VASP.", "check_against_measurements": {"summary": "This method failed its check, against internal photoemission from one group on 12 channels and photoemission from seven groups on silicon. Between channels, a change in the insulator's conduction edge over the channel's valence edge was 0.68 eV off (root mean square), where 0.5 was allowed and predicting no change gives 0.70. A change of insulator was 0.69 eV off for electrons, against 0.64, and 0.87 for holes, against 0.92. Without silica, both were about twice as far off as predicting no change. Against internal photoemission, the conduction edges of insulators other than silica lay 0.5 eV too low on silicon, on average, and 0.5 eV too high on germanium. Barriers for holes were 0.7 eV too high on average, and Al₂O₃'s and HfO₂'s on silicon 0.9 to 2.3 eV too high. Nine of the alloy channels weren't compared, SiGe among them. The channel's gap, which the barrier for electrons subtracts, is unchecked, as are the density, the permittivity and the bonds.", "properties": {}}, "caveats": ["By our own rule, a cell is partly crystallised if its cations' strongest Bragg peak is over half a perfect crystal's. Glassy ones have 0.15 to 0.4 of it, and some lie between.", "The hybrid's gaps of these glasses can miss those of real films by about 2 eV either way. Silica's is 9.9 eV against a measured 8.9 (Afanas'ev and Stesmans, 2000)."], "quench_ps": 13.8, "partly_crystallised": false, "density_g_cm3": 2.683, "optical_permittivity_zz": 2.466, "gap_ev": {"r2scan": 4.769, "hse06": 5.86, "dielectric_dependent_pbe0": 8.199, "dielectric_dependent_pbe0_with_vibrations": 7.726}, "cations": {"Al": {"anions_around": 4.417, "median_bond_angstrom": 1.802}, "Si": {"anions_around": 4.0, "median_bond_angstrom": 1.614}}, "largest_force_left_ev_angstrom": 0.023, "structure_from_learned_potential": {"lattice_angstrom": [[11.388, 0.0, 0.0], [0.0, 11.388, 0.0], [0.0, 0.0, 11.388]], "sites_fractional": [["O", 0.7431, 0.3702, 0.2576], ["O", 0.0719, 0.0693, 0.8884], ["O", 0.384, 0.3458, 0.5383], ["O", 0.8307, 0.145, 0.9324], ["O", 0.6553, 0.1804, 0.3728], ["O", 0.3395, 0.4515, 0.0197], ["O", 0.3243, 0.0705, 0.8944], ["Al", 0.5442, 0.6546, 0.5366], ["O", 0.343, 0.4668, 0.2758], ["O", 0.838, 0.6772, 0.3761], ["O", 0.4765, 0.9424, 0.0156], ["O", 0.6667, 0.9532, 0.7249], ["O", 0.9395, 0.3859, 0.9306], ["O", 0.5218, 0.5214, 0.6128], ["Al", 0.7964, 0.5754, 0.6779], ["O", 0.6831, 0.6117, 0.2288], ["Al", 0.0562, 0.7221, 0.6546], ["Al", 0.2898, 0.1517, 0.3098], ["O", 0.2173, 0.6757, 0.6236], ["Si", 0.7028, 0.3117, 0.3747], ["O", 0.0858, 0.8787, 0.6921], ["Al", 0.9384, 0.3918, 0.5243], ["Si", 0.5112, 0.3993, 0.5472], ["Al", 0.8478, 0.8381, 0.0041], ["Al", 0.7602, 0.2841, 0.6436], ["O", 0.4823, 0.389, 0.868], ["Al", 0.0125, 0.9422, 0.815], ["O", 0.9352, 0.0517, 0.5675], ["O", 0.6248, 0.5326, 0.0105], ["Al", 0.7313, 0.0229, 0.8639], ["Al", 0.9505, 0.8963, 0.2026], ["Al", 0.2554, 0.4834, 0.1454], ["O", 0.0328, 0.2703, 0.529], ["O", 0.2545, 0.7595, 0.3794], ["Si", 0.0074, 0.1659, 0.6188], ["Si", 0.5521, 0.1081, 0.3067], ["Al", 0.494, 0.4496, 0.0144], ["O", 0.901, 0.941, 0.3321], ["O", 0.7176, 0.9268, 0.9847], ["O", 0.5429, 0.3969, 0.1532], ["Al", 0.9696, 0.6783, 0.8795], ["O", 0.9198, 0.2256, 0.7169], ["Al", 0.1894, 0.8908, 0.3255], ["O", 0.5646, 0.0932, 0.8552], ["O", 0.5674, 0.7275, 0.8501], ["Al", 0.3133, 0.3746, 0.8668], ["O", 0.4465, 0.1086, 0.6226], ["O", 0.8119, 0.6971, 0.9317], ["O", 0.7042, 0.6554, 0.5807], ["Al", 0.6743, 0.6358, 0.9038], ["Al", 0.3304, 0.2219, 0.6082], ["Al", 0.8459, 0.6397, 0.2213], ["Al", 0.3228, 0.7464, 0.5272], ["O", 0.4638, 0.7535, 0.6294], ["O", 0.0063, 0.6194, 0.2586], ["O", 0.6357, 0.8304, 0.1918], ["O", 0.5997, 0.3271, 0.6342], ["Al", 0.6081, 0.4059, 0.777], ["O", 0.2076, 0.2704, 0.9573], ["O", 0.2325, 0.2438, 0.1998], ["Al", 0.9527, 0.9173, 0.4697], ["Al", 0.2063, 0.1501, 0.8477], ["O", 0.0097, 0.5133, 0.4818], ["O", 0.0289, 0.1982, 0.0937], ["O", 0.1097, 0.6662, 0.8021], ["O", 0.5952, 0.0693, 0.1815], ["Al", 0.3398, 0.6395, 0.3079], ["Al", 0.4618, 0.3682, 0.2816], ["O", 0.9226, 0.9728, 0.0749], ["O", 0.983, 0.8299, 0.9145], ["O", 0.6066, 0.7415, 0.4061], ["O", 0.0106, 0.7579, 0.5081], ["O", 0.262, 0.4917, 0.7848], ["Si", 0.1466, 0.2711, 0.0912], ["O", 0.408, 0.6341, 0.4532], ["Al", 0.975, 0.4733, 0.0482], ["O", 0.2313, 0.6304, 0.1793], ["Al", 0.1657, 0.9673, 0.5893], ["O", 0.3426, 0.7067, 0.8184], ["O", 0.8679, 0.9815, 0.7809], ["Si", 0.4609, 0.7747, 0.774], ["O", 0.6934, 0.5358, 0.7877], ["O", 0.7235, 0.306, 0.8017], ["O", 0.0333, 0.6176, 0.0179], ["Si", 0.5902, 0.7191, 0.2607], ["O", 0.9184, 0.6626, 0.7214], ["Al", 0.6039, 0.9428, 0.0966], ["O", 0.1069, 0.9515, 0.4483], ["O", 0.5042, 0.0111, 0.3975], ["Al", 0.7493, 0.7551, 0.4719], ["O", 0.4395, 0.9139, 0.7866], ["Al", 0.3936, 0.0247, 0.4983], ["O", 0.1147, 0.4136, 0.1128], ["O", 0.7986, 0.3164, 0.4789], ["O", 0.2786, 0.0048, 0.2862], ["O", 0.7133, 0.1341, 0.6287], ["O", 0.809, 0.8796, 0.5358], ["O", 0.8445, 0.4319, 0.6439], ["Al", 0.9852, 0.6405, 0.4106], ["Al", 0.8623, 0.2792, 0.8585], ["Al", 0.7951, 0.9947, 0.6399], ["Al", 0.0911, 0.6893, 0.1511], ["O", 0.2844, 0.257, 0.7538], ["Al", 0.5795, 0.0785, 0.6959], ["O", 0.8454, 0.5127, 0.1232], ["O", 0.5698, 0.39, 0.4088], ["Si", 0.2407, 0.6268, 0.7627], ["O", 0.135, 0.1059, 0.6653], ["O", 0.876, 0.7713, 0.1437], ["O", 0.2875, 0.1425, 0.4738], ["Si", 0.4481, 0.0066, 0.8962], ["Al", 0.9617, 0.0988, 0.0036], ["O", 0.0976, 0.8387, 0.2059], ["O", 0.4409, 0.2111, 0.2956], ["Al", 0.6915, 0.4741, 0.1515], ["O", 0.3079, 0.9091, 0.5575], ["O", 0.462, 0.6786, 0.2257]]}, "structure_after_r2scan": {"lattice_angstrom": [[11.275, -0.023, -0.021], [-0.023, 11.563, -0.073], [-0.021, -0.073, 11.282]], "sites_fractional": [["O", 0.7467, 0.3756, 0.2569], ["O", 0.0688, 0.0694, 0.8904], ["O", 0.3836, 0.3443, 0.5359], ["O", 0.8259, 0.143, 0.9347], ["O", 0.6601, 0.1843, 0.3668], ["O", 0.3366, 0.4498, 0.0183], ["O", 0.3209, 0.0715, 0.8905], ["Al", 0.5446, 0.6524, 0.5366], ["O", 0.3436, 0.4645, 0.2758], ["O", 0.8388, 0.6801, 0.376], ["O", 0.4705, 0.9435, 0.0177], ["O", 0.6621, 0.9577, 0.721], ["O", 0.9399, 0.3814, 0.9338], ["O", 0.5216, 0.5207, 0.61], ["Al", 0.7982, 0.5734, 0.6776], ["O", 0.683, 0.6135, 0.2277], ["Al", 0.0584, 0.7246, 0.6566], ["Al", 0.29, 0.1496, 0.3068], ["O", 0.2196, 0.6778, 0.624], ["Si", 0.7066, 0.314, 0.3723], ["O", 0.087, 0.8798, 0.6944], ["Al", 0.9425, 0.3916, 0.5266], ["Si", 0.5114, 0.3992, 0.545], ["Al", 0.8459, 0.837, 0.0031], ["Al", 0.7619, 0.2849, 0.6439], ["O", 0.4799, 0.3886, 0.865], ["Al", 0.011, 0.9418, 0.8175], ["O", 0.9357, 0.0524, 0.5676], ["O", 0.6217, 0.5331, 0.0095], ["Al", 0.7284, 0.0207, 0.8649], ["Al", 0.9518, 0.8956, 0.2022], ["Al", 0.2542, 0.4822, 0.1465], ["O", 0.0359, 0.2704, 0.533], ["O", 0.2577, 0.7619, 0.379], ["Si", 0.0081, 0.1658, 0.62], ["Si", 0.5549, 0.1099, 0.3045], ["Al", 0.4922, 0.4475, 0.0128], ["O", 0.9019, 0.9422, 0.3319], ["O", 0.715, 0.9238, 0.9836], ["O", 0.5436, 0.3951, 0.1509], ["Al", 0.9709, 0.6789, 0.8807], ["O", 0.9199, 0.2249, 0.7194], ["Al", 0.1924, 0.8904, 0.3258], ["O", 0.5622, 0.0907, 0.8582], ["O", 0.5735, 0.7319, 0.8501], ["Al", 0.3085, 0.3755, 0.8643], ["O", 0.4443, 0.1119, 0.6238], ["O", 0.8124, 0.6956, 0.9323], ["O", 0.7061, 0.6537, 0.5805], ["Al", 0.6737, 0.6348, 0.9041], ["Al", 0.3286, 0.2235, 0.6062], ["Al", 0.8466, 0.6421, 0.2198], ["Al", 0.3257, 0.7488, 0.5275], ["O", 0.4658, 0.753, 0.6298], ["O", 0.0075, 0.6207, 0.2588], ["O", 0.6329, 0.8296, 0.1912], ["O", 0.601, 0.3292, 0.6324], ["Al", 0.6087, 0.406, 0.777], ["O", 0.2023, 0.2704, 0.9561], ["O", 0.2314, 0.2412, 0.1989], ["Al", 0.9534, 0.9169, 0.4701], ["Al", 0.2027, 0.1512, 0.8448], ["O", 0.0082, 0.5139, 0.4818], ["O", 0.0237, 0.1989, 0.0972], ["O", 0.1133, 0.671, 0.8049], ["O", 0.5983, 0.0675, 0.1793], ["Al", 0.3396, 0.6391, 0.308], ["Al", 0.4611, 0.3654, 0.2792], ["O", 0.9224, 0.9714, 0.0749], ["O", 0.982, 0.8291, 0.9139], ["O", 0.606, 0.7417, 0.4068], ["O", 0.0122, 0.7582, 0.5092], ["O", 0.2564, 0.4914, 0.7826], ["Si", 0.1427, 0.2712, 0.0915], ["O", 0.4071, 0.6336, 0.4532], ["Al", 0.9753, 0.4739, 0.0482], ["O", 0.2321, 0.6275, 0.1802], ["Al", 0.1677, 0.9666, 0.5926], ["O", 0.3489, 0.6995, 0.8212], ["O", 0.8657, 0.9804, 0.7815], ["Si", 0.4629, 0.7742, 0.7758], ["O", 0.6925, 0.5354, 0.7866], ["O", 0.723, 0.3072, 0.8038], ["O", 0.035, 0.6158, 0.0176], ["Si", 0.5895, 0.7192, 0.2599], ["O", 0.9206, 0.661, 0.7213], ["Al", 0.6012, 0.9402, 0.0965], ["O", 0.1088, 0.9501, 0.4499], ["O", 0.5085, 0.0166, 0.3984], ["Al", 0.7497, 0.7551, 0.4744], ["O", 0.4343, 0.9099, 0.789], ["Al", 0.3937, 0.0272, 0.4967], ["O", 0.1128, 0.4121, 0.116], ["O", 0.8025, 0.3159, 0.4785], ["O", 0.281, 0.0037, 0.2857], ["O", 0.7138, 0.1369, 0.6296], ["O", 0.8094, 0.88, 0.537], ["O", 0.8465, 0.4314, 0.6461], ["Al", 0.986, 0.6402, 0.4122], ["Al", 0.8607, 0.2754, 0.8626], ["Al", 0.7935, 0.9973, 0.6389], ["Al", 0.0931, 0.6891, 0.1515], ["O", 0.2815, 0.2591, 0.7525], ["Al", 0.5786, 0.0839, 0.6968], ["O", 0.8451, 0.5161, 0.1212], ["O", 0.571, 0.3887, 0.4065], ["Si", 0.2423, 0.6259, 0.7627], ["O", 0.1362, 0.1052, 0.6676], ["O", 0.8767, 0.7719, 0.1433], ["O", 0.2871, 0.1428, 0.4712], ["Si", 0.4437, 0.0056, 0.8966], ["Al", 0.9581, 0.0978, 0.0069], ["O", 0.0995, 0.8371, 0.2056], ["O", 0.4423, 0.21, 0.2922], ["Al", 0.6915, 0.4761, 0.1509], ["O", 0.311, 0.9111, 0.5572], ["O", 0.461, 0.6767, 0.2236]]}, "run_times": ["r²SCAN and HSE06 on the channel's crystal in our DFT code (8 atoms): 279 s on 16 vCPUs (AMD EPYC).", "melt and quench of the insulator on the channel with PET-MAD, 10 runs (269 atoms): 1,323 to 1,539 s each on 16 vCPUs (AMD EPYC).", "r²SCAN relaxation of the stack in our DFT code, 10 runs (269 atoms): 243 to 863 s each on 16 vCPUs (AMD EPYC, Intel Xeon).", "melt, quench and vibrations of the glass with PET-MAD, on its energy's gradient, 6 runs (117 atoms): 5,749 to 5,872 s each on 4 vCPUs (AMD EPYC).", "r²SCAN relaxation of the glass in our DFT code, 6 runs (117 atoms): 71 to 146 s each on 16 vCPUs (AMD EPYC).", "levels of the glass in our DFT code, once with HSE06 and twice with dielectric-dependent PBE0, 6 runs (117 atoms): 137 to 496 s each on 16 vCPUs (AMD EPYC, Intel Xeon)."]}